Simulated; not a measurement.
{"formula": "Ca2Zr3O8", "space_group": "C2/m", "property": "point defect", "of": {"defect": "interstitial H"}, "method": {"name": "HSE06 supercell at one k-point, with the atoms held where r²SCAN left them after a search in PBEsol, and corrected for its size", "program": "VASP 6.6.1, with our DFT code for the band gap and the permittivities, and pydefect 0.10.1 for the correction", "known_error": "Hydrogen's levels were 0.09 eV from measured ones on average in eight semiconductors, though in wide gaps it came out deep where a shallow state is also seen."}, "notes": ["Charges from +1 to −1 were calculated, in a supercell of 65 atoms whose images lie 9.7 Å apart. There, at one mean-value k-point, away from Γ, VASP relaxed eleven defect structures with PBEsol, and then, with r²SCAN, the best at each charge that the defect held. A relaxation stops, often at its first step in the second functional, once it is predicted to gain under 4 meV more in the first or 8 meV in the second, and that gain is counted. One that runs out of steps may have up to 50 meV left. The size correction (after Kumagai and Oba) uses a static permittivity of 10.7 to 19.2 by axis.", "Only its likeliest places were calculated, so a lower one may have been missed. Only the nearest neighbours are listed, so longer bonds may be left out.", "The remaining notes are on the crystal's structure and ground state.", "The gap in r²SCAN is typically 20 to 30% too narrow, by our tests."], "caution": "Some of these results are doubtful; see the notes after them.", "values": {"host_band_gap_eV": 5.39, "stable_charges": [1, -1], "transition_levels": [{"charges": "+1/-1", "above_valence_band_eV": 4.4, "below_conduction_band_eV": 0.99}]}, "structure": {"cell": {"a": 11.301, "b": 6.514, "c": 5.422, "beta": 111.2}, "sites": [["Ca", "4i", 0.2799, 0, 0.849], ["Zr", "2a", 0, 0, 0], ["Zr", "4h", 0, 0.2639, 0.5], ["O", "4i", 0.1017, 0, 0.4138], ["O", "4i", 0.3968, 0, 0.5687], ["O", "8j", 0.1109, 0.2185, 0.8974]], "relaxed_in": "r²SCAN", "starting_structure": "a calculated one from the Open Quantum Materials Database"}, "ground_state": {"method": "r²SCAN", "program": "our DFT code", "energy_above_hull_meV_per_atom": 59, "magnetic_order": "none"}, "notes_on_the_results": {"notes": ["VASP then ran HSE06 on four of the defect's structures and on the perfect cell, with the atoms held. Those are the states that were stable in r²SCAN or might become so, and the hybrid hasn't tested any other charge. The valence-band top is the perfect cell's highest level, moved by r²SCAN's step from its k-point to the true top, and the gap of 5.4 eV is HSE06's by our DFT code.", "As the Fermi level rises through the gap, the defect's charge goes from +1 to −1. (+1/−1) lies 4.40 eV above the valence-band top and 0.99 eV below the conduction-band bottom. It takes more than one electron at once (negative U), and there the charge 0 lies 0.84 eV higher.", "Counting from the valence-band top, the study from r²SCAN's energies, in the same gap, has (+1/−1) at 4.28 eV.", "At a charge of +1, it has 1 O at 1.00 Å. At a charge of −1, it has 1 Zr at 1.94 Å, 1 Ca at 2.19 Å and 2 O at 2.23 to 2.32 Å.", "HSE06 often makes so wide a gap too narrow, by a few tenths of an eV or, in the widest, by over 2 eV, so levels may lie further from one edge or both than is given, and one just inside the true gap may be missed.", "The remaining notes are on the crystal's structure and ground state.", "Learned potentials relaxed some other structures of this formula and put them higher, and DFT didn't calculate them, so one may still be lower."]}, "run_times": {"this_property": ["Our DFT code, r²SCAN single point (13 atoms, 60 k-points): 6 s on 4 vCPUs (Intel Xeon Platinum 8488C).", "Our DFT code, HSE06 single point with band energies (13 atoms, 30 k-points, bands at 6 k-points): 40 s on 16 vCPUs (AMD EPYC).", "Our DFT code, r²SCAN single point with band energies (13 atoms, 135 k-points, bands at 4 k-points): 13 s on 4 vCPUs (Intel Xeon 6975P-C).", "Our DFT code, r²SCAN DFPT Γ-point phonons, permittivity and Born charges with their ground state (13 atoms, 60 k-points, further k-points of its own for the field's response): 16 s on 16 vCPUs (AMD EPYC).", "pydefect, finite-size charge corrections, 19 runs: 2 to 4 s each on 4 vCPUs (AMD EPYC), summing to 45 s.", "Its runs, timed or not, include those on the perfect crystal, and the semilocal search for the defect's structures."]}}